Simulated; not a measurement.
{"formula": "Ac2Sn2O7", "space_group": "Fd-3m", "property": "spin–orbit splittings at the band edges", "method": {"name": "r²SCAN with spin–orbit coupling", "program": "dft", "known_error": "In our tests on 11 semiconductors with no atom heavier than tellurium, r²SCAN's split-off energies were typically 5% under the measured ones (in Carrier and Wei, arXiv:cond-mat/0403409), while its gaps are usually too narrow, and its spin splittings have had only one test against measurement (Sakano et al., arXiv:1205.3005)."}, "notes": ["The bands, and so the gap, were made self-consistent with spin–orbit coupling, with no atom moved.", "The crystal has an inversion, which with time reversal keeps every level twofold, so no band's spins are split.", "The remaining notes are on the crystal's structure and ground state.", "The gap in r²SCAN is typically 20 to 30% too narrow, by our tests.", "With spin–orbit coupling a gap in r²SCAN is usually too narrow, so it needn't be nearer the real one than the gap without."], "caution": "Some of these results are doubtful; see the notes after them.", "structure": {"origin_choice": 2, "cell": {"a": 10.928}, "sites": [["Ac", "16c", 0, 0, 0], ["Sn", "16d", 0.5, 0.5, 0.5], ["O", "8a", 0.125, 0.125, 0.125], ["O", "48f", 0.4239, 0.125, 0.125]], "relaxed_in": "r²SCAN", "starting_structure": "a calculated one from the Alexandria database"}, "values": {"r²SCAN_gap_without_the_coupling_eV": 3.06, "r²SCAN_gap_with_the_coupling_eV": 2.92, "valence_top_at": "Γ", "conduction_bottom_at": "Γ", "valence_spin_splitting_meV": 0, "valence_spin_splitting_coefficient_α_eV_Å": 0, "conduction_spin_splitting_meV": 0, "conduction_spin_splitting_coefficient_α_eV_Å": 0}, "ground_state": {"method": "r²SCAN", "program": "dft", "energy_above_hull_meV_per_atom": 0, "magnetic_order": "none"}, "notes_on_the_results": {"notes": ["Without the coupling, the valence edge at Γ is a threefold level. With it, the second pair of levels there lies 136 meV lower than the first, and the third 154 meV lower. The closest fit to one threefold level has a split-off energy of 145 meV, with the reverse of the coupling's sign in p orbitals. That doesn't count as a value, since without the coupling another level lies only 188 meV beyond it, and may be among those pairs.", "Without the coupling, the conduction edge isn't a threefold level that lies clear of the other bands, so it gets no split-off energy."]}, "run_times": {"this_property": ["r²SCAN+SOC single point with band energies (22 atoms, 3×3×3 k-mesh, with a search for the band edges over many further k-points): 2.7 min on 16 vCPUs (Intel Xeon)."]}}